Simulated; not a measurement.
{"formula": "CsMgSb", "space_group": "P4/nmm", "property": "relaxed structure and formation energy", "method": {"name": "r²SCAN+rVV10", "program": "dft"}, "notes": ["A learned potential took the relaxation's first steps, and DFT finished it. No distortion of lower symmetry was looked for, except any that an order of spins or orbitals brings, so the crystal may be unstable against one.", "The values with spin–orbit coupling rest on a further run, with no atom moved. All the others leave it out.", "The hull is built from a list of measured and predicted phases of these elements, in the same method. Most of those were relaxed by a learned potential and then loosely by DFT, which in a few left the potential's cell as it was.", "The formation energy is relative to bcc Cs, hcp Mg and rhombohedral Sb.", "Our list of phases has no other structure of this formula, so none was compared.", "Without spin–orbit coupling, a narrow gap in r²SCAN+rVV10 of a compound of Sb, Te, Hg or Tl can be too wide as well as too narrow.", "With spin–orbit coupling a gap in r²SCAN+rVV10 is usually too narrow, so it needn't be nearer the real one than the gap without."], "values": {"formation_energy_eV_per_atom": -0.758, "energy_above_hull_meV_per_atom": 0, "cohesive_energy_eV_per_atom": 2.55, "band_gap_eV": 1.12, "gap_is_direct": false, "least_direct_gap_eV": 1.21, "density_g_per_cm3": 4.33, "volume_Å3_per_atom": 35.69, "magnetic_order": "none", "formation_energy_with_spin_orbit_eV_per_atom": -0.758, "band_gap_with_spin_orbit_eV": 0.92, "least_direct_gap_with_spin_orbit_eV": 1.02, "dimensions_of_bonding": 3, "is_polar": false, "nearest_neighbours_Å": {"Mg–Sb": 2.93, "Cs–Sb": 3.82}, "neighbours": {"Cs": "5 Sb (4 at 3.82 and 1 at 4.10 Å), 4 Mg at 4.03 Å and 4 Cs at 4.28 Å [1 more Sb at 4.79 Å]", "Mg": "4 Sb at 2.93 Å, 4 Mg at 3.47 Å and 4 Cs at 4.03 Å", "Sb": "4 Mg at 2.93 Å and 5 Cs (4 at 3.82 and 1 at 4.10 Å) [1 more Cs at 4.79 Å]"}, "lowest_mixture_of_other_formulas": [{"formula": "Cs2Mg5Sb4", "space_group": "Cmcm", "share_of_atoms": 0.733, "formation_energy_eV_per_atom": -0.683, "structure_is_by_analogy": true}, {"formula": "Cs3Sb", "space_group": "Pmmn", "share_of_atoms": 0.267, "formation_energy_eV_per_atom": -0.578, "structure_is_from": "our own calculations"}], "energy_above_that_mixture_meV_per_atom": -103}, "structure": {"origin_choice": 2, "cell": {"a": 4.909, "c": 8.886}, "sites": [["Cs", "2c", 0.25, 0.25, 0.3595], ["Mg", "2a", 0.75, 0.25, 0], ["Sb", "2c", 0.25, 0.25, 0.8207]], "relaxed_in": "r²SCAN+rVV10", "before_relaxation": {"source": "a calculated one, made by putting other elements into a structure from the Materials Project or the Crystallography Open Database and relaxing it with the learned potential PET-OMat", "space_group": "P4/nmm", "origin_choice": 2, "cell": {"a": 4.977, "c": 9.088}, "sites": [["Cs", "2c", 0.25, 0.25, 0.3472], ["Mg", "2a", 0.75, 0.25, 0], ["Sb", "2c", 0.25, 0.25, 0.8224]]}}, "notes_on_the_results": {"notes": ["The relaxed crystal is itself among the listed phases, one built by analogy with a form of KMgSb.", "No moments survive from a start with parallel spins.", "The band gap is indirect, from Z to Γ. The least direct gap lies at Γ."], "on_the_method": {"known_error": "On compounds with a large volume per atom in our tests, it missed measured formation enthalpies by 0.06 eV per atom and volumes by 1.7% on average. Its competing phases and elements may have used any of our builds. Put on one zero, their energies agreed within 0.13 meV per atom in nine of ten, but about one magnetic run in fifty ended in another state."}}, "run_times": {"relaxation_and_ground_state": ["The learned potential PET-MAD, first guess at the structure, which DFT may not use (6 atoms): 10 s on 4 vCPUs (AMD EPYC).", "r²SCAN+rVV10 single point, 2 runs (6 atoms): 5 s (36 k-points) and 15 s (75 k-points, spin-polarised) on 4 vCPUs (Intel Xeon).", "r²SCAN+rVV10 relaxation, 2 runs (6 atoms): 21 s (75 k-points, 6 steps) and 31 s (192 k-points, 5 steps) on 4 vCPUs (Intel Xeon).", "r²SCAN+rVV10 single point with band energies, 2 runs (6 atoms, 75 k-points): 5 s (bands at 12 k-points) and 20 s (bands at 59 k-points) on 4 vCPUs.", "r²SCAN+rVV10+SOC single point with band energies (6 atoms, 36 k-points, bands at 12 k-points): 9 s on 4 vCPUs (AMD EPYC).", "r²SCAN+rVV10+SOC single point with band energies (6 atoms, 36 k-points, with a search for the band edges over many further k-points): 3 s on 16 vCPUs (AMD EPYC).", "Together these used 8.5 vCPU-minutes."]}}